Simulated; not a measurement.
{"layers_of": "CHC", "formula": "C2H", "series": "Only the coverage changes.", "face": "C49-TiSi₂(021)", "about": "Part of a network of reactions for the thermal atomic layer deposition of TiSi2 on itself. The slab was cut from the crystal at rev-vdW-DF2's lattice (a = 3.537, b = 13.585, c = 3.572 Å), and is 8.6 Å thick, with its lowest 56% of atoms held and Si outermost. In rev-vdW-DF2 it had the lowest surface energy, by only 0.1%, of 34 endings of 9 low-index faces that aren't polar, each in its smallest cell, at chemical potentials midway between those of the film's equilibria with its two neighbouring solids. In rev-vdW-DF2's tests of this slab with Cl, CO and an adatom, a finer k-mesh than the energies' moved an energy of adsorption by up to 0.010 eV (0.7%), a wider cell (where the site was the same) by 0.01 eV (0.8%), and more held layers by 0.04 eV (3.3%), where the percentages are of those energies' mean size. By rev-vdW-DF2's static energies this ending would take up more Si even at the film's Si-poor limit, so a lone fragment here binds to a face that would probably be partly covered. The solid TiSi2 of a cycle's reactions is the usual form, against which this one's static energy is -0.015 eV an atom in rev-vdW-DF2. The film is taken to be this form of the crystal, though it may grow in another, or be amorphous.", "method": "Plane-wave PAW DFT in our DFT code. rev-vdW-DF2 made the structures and vibrations, from starts that learned potentials proposed, and r²SCAN+rVV10, optB88-vdW and RPBE are single points on those structures. optB88-vdW is close kin to rev-vdW-DF2, so their agreement shows little. RPBE has no dispersion, so it binds large fragments too weakly, to the slab and to each other. A star marks what is adsorbed. Energies are electronic, with no zero-point energy unless they say so. PET-MAD ran with D3 dispersion. The slab is Ti30Si60, with its lowest 50 atoms held, in a cell of 1.36 nm² by 27.5 Å, with a dipole correction. Its k-mesh is 2×2 shifted for structures and 3×3 for energies, which are extrapolated from a Gaussian smearing of 0.2 eV. Each energy had a search for lower electronic states. rev-vdW-DF2's also tested for a magnet, and the other methods have spin only where it found one. Each layer is the lowest that was found with every copy whole and touching the slab, and with no atom of the slab over about 1.8 Å from its site. It has to repeat with the cell, so an order that doesn't fit is missed. Copies may not come within bonding distance, of about 1.25 single bonds, except by metal, Si or B atoms, or as bare P. Nothing here tests a layer against breaking up, or against a compound of the film.", "known_errors": ["Against 9 binding energies of H, O and small molecules on Ru, Rh and Ir, derived from measurements, the mean absolute error was 0.33 eV (29% of the mean size) in rev-vdW-DF2, 0.49 (43%) in r²SCAN+rVV10, 0.33 (29%) in optB88-vdW and 0.29 (25%) in RPBE. In rev-vdW-DF2, all of them were too strong. RPBE's error is mostly that of NH₃ and two alkanes, which it binds too weakly or not at all. In rev-vdW-DF2, 7 differences between them of over 0.2 eV (0.61 on average) were 25% off, and 100% had the right sign. So rev-vdW-DF2 missed our pass mark (0.2 eV and 25%, with differences under 50% off and 85% right in sign). Trends between faces are barely tested. No measured case had a halogen, a precursor or a large ligand, or was on Mo or a compound.", "Against the 7 densest layers seen in vacuum on Ru and Rh, the mean absolute error was 0.10 of a layer (17% of the mean size) in rev-vdW-DF2, 0.14 (23%) in r²SCAN+rVV10, 0.10 (17%) in optB88-vdW and 0.08 (14%) in RPBE. Ours end where one more molecule binds by under 30 kT, partly at assumed temperatures, and Cl's and Br's were 56% and 31% too dense in rev-vdW-DF2, though slow sticking may limit the measured ones. Against 2 measured falls of binding with coverage on Ru, the mean absolute error was 0.18 eV (41% of the mean size) in rev-vdW-DF2, 0.15 (34%) in r²SCAN+rVV10, 0.18 (40%) in optB88-vdW and 0.07 (16%) in RPBE. So rev-vdW-DF2 met our pass mark (20% in the layers, and 0.2 eV and 50% in the falls). No measured case was of a large ligand, or on Mo or a compound.", "For 42 random fragments and faces, a search twice as long from another seed differed by 0.010 eV a copy on average over 216 counts (4% of their mean change with coverage), and 0.24 at worst, where no atom of the slab had moved by over 0.8 Å. Where one had, it was 0.037 eV a copy on average over 69 counts (11% of their mean change with coverage), and 0.23 at worst.", "In 54 random cases with no spin in the narrower cells, VASP's r²SCAN+rVV10 gave the changes in a copy's mean energy with coverage within 0.011 eV of this program's on average (2.4% of their mean size), and 0.05 eV at worst."], "search": "At each count the learned potential PET-MAD began 64 to 128 relaxations, of ordered and random arrangements and of changes to the lowest. Another learned potential also ranked the lowest, with short anneals. DFT relaxed up to 4 of each count, and a lower one may exist.", "reaction": "2 CH4(g) → CHC* + 3.5 H2(g)", "how_to_read": "A further copy's energy is the mean for those added since the row before. Structures have z from the clean slab's highest atom. Distances between copies leave out H. Only the last listed copy vibrates, with everything else still, and it needn't be a typical one.", "clean_face_in_rev-vdW-DF2": {"sides_Å": [[11.71, 0.0], [-1.65, 11.59]], "repeats_of_its_smallest_cell": 5, "work_function_eV": 4.95, "highest_atoms_Å": "Si 8.72 1.95 -2.32; Si 6.04 4.27 -2.32; Si 9.74 11.22 -2.32; Si 0.70 8.90 -2.32; Si 3.37 6.58 -2.32; Si 4.95 11.10 -1.83; Si 3.93 1.83 -1.83; Si 7.62 8.78 -1.83; Si 10.29 6.46 -1.83; Si 1.26 4.14 -1.83; Ti 3.24 9.13 -1.30; Ti 0.57 11.44 -1.30; Ti 5.91 6.81 -1.30; Ti 8.58 4.49 -1.31; Ti 11.25 2.17 -1.31; Ti 6.46 2.05 -1.03; Ti 3.79 4.37 -1.03; Ti 7.48 11.32 -1.03; Ti 10.16 9.00 -1.03; Ti 1.12 6.68 -1.03; Si 4.80 0.13 -0.28; Si 2.12 2.45 -0.28; Si 5.81 9.41 -0.28; Si 8.49 7.08 -0.28; Si -0.55 4.76 -0.28; Si 0.87 9.10 0.00; Si 9.91 11.42 0.00; Si 3.55 6.78 0.00; Si 6.22 4.46 0.00; Si 8.89 2.14 0.00"}, "layers": [{"copies": 1, "per_nm²": 0.7, "each_further_copy_eV": {"rev-vdW-DF2": 2.59, "r²SCAN+rVV10": 2.95, "optB88-vdW": 2.6, "RPBE": 3.3, "range": "0.71 eV, 25% of their mean size (0.36 eV without RPBE)", "signs": "agree"}, "in_rev-vdW-DF2": {"copies_by_their_bonds": {"C to 1 Si and 1 Ti; C to 1 Si and 2 Ti": 1}, "bonds_to_the_slab_Å": {"C–Si": "1.88 to 1.91", "C–Ti": "2.22 to 2.29"}, "mean_bader_charge_e": -1.93, "work_function_eV": 4.84, "largest_move_of_a_slab_atom_Å": 0.19, "the_last_copy's_wavenumbers_cm-1": "234 342 403 485 556 690 1092 1206 3001", "structure_Å": "C 7.59 0.85 0.36; C 6.26 0.86 0.78; H 5.94 1.41 1.68"}}, {"copies": 5, "per_nm²": 3.7, "each_further_copy_eV": {"rev-vdW-DF2": 2.64, "r²SCAN+rVV10": 2.98, "optB88-vdW": 2.63, "RPBE": 3.39, "range": "0.76 eV, 26% of their mean size (0.35 eV without RPBE)", "signs": "agree"}, "mean_of_all_copies_eV": {"rev-vdW-DF2": 2.63, "r²SCAN+rVV10": 2.98, "optB88-vdW": 2.62, "RPBE": 3.38}, "in_rev-vdW-DF2": {"copies_by_their_bonds": {"C to 1 Si and 1 Ti; C to 1 Si and 2 Ti": 3, "C to 1 Si and 1 Ti; C to 2 Si and 1 Ti": 2}, "bonds_to_the_slab_Å": {"C–Si": "1.83 to 1.96", "C–Ti": "2.21 to 2.43"}, "to_the_nearest_other_copy_Å": "2.80 to 3.22", "mean_bader_charge_e": -2.07, "work_function_eV": 4.38, "largest_move_of_a_slab_atom_Å": 0.74, "the_last_copy_is_bonded": "C to 1 Si and 1 Ti; C to 2 Si and 1 Ti", "the_last_copy's_wavenumbers_cm-1": "287 427 477 551 662 768 1062 1239 2943", "structure_Å": "C 1.18 3.20 -0.19; C 0.10 3.57 0.64; H 0.03 3.18 1.66; C 5.28 3.34 0.40; C 4.00 3.20 0.92; H 3.66 3.78 1.79; C 7.66 0.90 0.33; C 6.35 0.78 0.81; H 6.04 1.27 1.75; C 8.65 10.06 0.32; C 7.33 10.06 0.78; H 7.03 10.56 1.72; C 9.17 5.48 0.63; C 8.18 4.58 1.05; H 8.38 3.79 1.80"}}, {"copies": 7, "per_nm²": 5.2, "mean_of_all_copies_eV": {"rev-vdW-DF2": 2.65, "r²SCAN+rVV10": 2.96, "optB88-vdW": 2.62, "RPBE": 3.38}, "in_rev-vdW-DF2": {"copies_by_their_bonds": {"C to 1 Si and 1 Ti; C to 2 Si and 1 Ti": 4, "C to 1 Si and 1 Ti; C to 1 Si and 2 Ti": 3}, "bonds_to_the_slab_Å": {"C–Si": "1.85 to 1.94", "C–Ti": "2.17 to 2.44"}, "to_the_nearest_other_copy_Å": "2.75 to 3.11", "mean_bader_charge_e": -2.25, "work_function_eV": 4.36, "largest_move_of_a_slab_atom_Å": 1.11, "the_last_copy_is_bonded": "C to 1 Si and 1 Ti; C to 1 Si and 2 Ti", "the_last_copy's_wavenumbers_cm-1": "331 365 447 527 567 690 1107 1281 2950", "structure_Å": "C 6.77 7.49 0.61; C 6.05 6.35 1.02; H 5.25 6.40 1.77; C 7.74 0.86 0.43; C 6.46 0.90 0.99; H 6.19 1.56 1.82; C 1.20 3.19 -0.23; C 0.09 3.54 0.57; H -0.02 3.13 1.59; C -0.19 7.90 0.45; C -0.03 6.57 0.92; H 0.65 6.32 1.75; C 4.31 9.39 0.67; C 3.42 8.31 0.90; H 2.63 8.40 1.67; C 3.40 -0.62 0.73; C 2.47 0.46 0.90; H 1.64 0.32 1.59; C 5.30 3.31 0.38; C 4.03 3.29 0.93; H 3.72 3.91 1.78"}}, {"copies": 10, "per_nm²": 7.4, "mean_of_all_copies_eV": {"rev-vdW-DF2": 2.83, "r²SCAN+rVV10": 3.13, "optB88-vdW": 2.8, "RPBE": 3.59}, "in_rev-vdW-DF2": {"copies_by_their_bonds": {"C to 1 Si and 1 Ti; C to 1 Si and 2 Ti": 5, "C to 2 Si and 1 Ti (×2)": 3, "C to 1 Si and 1 Ti; C to 2 Si and 1 Ti": 2}, "bonds_to_the_slab_Å": {"C–Si": "1.80 to 2.31", "C–Ti": "2.02 to 2.56"}, "to_the_nearest_other_copy_Å": "2.57 to 3.10", "mean_bader_charge_e": -2.31, "work_function_eV": 3.88, "largest_move_of_a_slab_atom_Å": 0.98, "the_last_copy_is_bonded": "C to 2 Si and 1 Ti (×2)", "the_last_copy's_wavenumbers_cm-1": "325 387 489 561 689 716 1016 1132 2867", "structure_Å": "C 7.68 1.01 0.37; C 6.43 0.96 0.96; H 6.14 1.63 1.79; C 1.16 3.28 -0.29; C 0.21 3.77 0.64; H 0.35 3.46 1.68; C -0.03 8.07 0.49; C 0.16 6.79 1.02; H 0.95 6.56 1.77; C 8.52 9.47 -0.01; C 7.44 9.94 0.74; H 7.59 10.31 1.77; C 5.38 6.24 0.81; C 6.25 7.34 1.01; H 7.14 7.24 1.66; C 9.08 5.49 0.67; C 8.12 4.45 1.02; H 8.22 3.92 1.99; C 4.15 9.53 0.75; C 3.13 8.46 0.87; H 2.74 8.23 1.88; C 10.60 0.76 0.46; C 10.30 1.86 1.22; H 10.77 2.14 2.17; C 5.20 3.19 0.31; C 3.92 3.18 0.87; H 3.64 3.83 1.71; C 3.34 -0.53 0.73; C 2.25 0.45 0.84; H 1.63 0.42 1.75"}}, {"copies": 11, "per_nm²": 8.1, "mean_of_all_copies_eV": {"rev-vdW-DF2": 2.88, "r²SCAN+rVV10": 3.19, "optB88-vdW": 2.87, "RPBE": 3.67}, "in_rev-vdW-DF2": {"copies_by_their_bonds": {"C to 1 Si and 1 Ti; C to 1 Si and 2 Ti": 3, "C to 1 Si and 1 Ti; C to 2 Si and 1 Ti": 2, "C to 2 Si and 1 Ti (×2)": 2, "C to 1 Si and 2 Ti; C to 2 Si and 2 Ti": 2, "C to 2 Si; C to 2 Si and 1 Ti": 1, "C to 1 Si and 1 Ti; C to 2 Ti": 1}, "bonds_to_the_slab_Å": {"C–Si": "1.81 to 2.29", "C–Ti": "1.98 to 2.55"}, "to_the_nearest_other_copy_Å": "2.59 to 3.03", "mean_bader_charge_e": -2.37, "work_function_eV": 3.82, "largest_move_of_a_slab_atom_Å": 0.99, "the_last_copy_is_bonded": "C to 1 Si and 1 Ti; C to 1 Si and 2 Ti", "the_last_copy's_wavenumbers_cm-1": "306 363 476 533 624 787 1145 1288 2966", "structure_Å": "C 10.62 0.74 0.47; C 10.28 1.79 1.30; H 10.82 2.07 2.20; C 0.46 11.89 0.71; C 1.58 10.94 1.15; H 1.57 10.72 2.24; C 4.27 9.59 0.76; C 3.45 8.47 1.05; H 2.62 8.54 1.77; C 5.66 6.23 0.89; C 6.61 7.32 0.93; H 6.52 8.02 1.77; C 1.05 3.15 -0.25; C 0.17 3.82 0.63; H 0.27 3.59 1.70; C 2.31 5.39 -1.20; C 2.61 5.62 0.21; H 2.04 5.10 0.99; C -0.68 6.96 -0.08; C -0.03 8.01 0.65; H -0.06 7.94 1.75; C 8.96 5.35 0.87; C 8.04 4.21 1.06; H 7.64 4.03 2.08; C 8.57 9.52 0.33; C 7.40 10.01 0.83; H 7.22 10.34 1.86; C 5.16 3.11 0.36; C 3.88 3.03 0.92; H 3.60 3.69 1.74; C 7.65 1.00 0.40; C 6.41 0.93 1.00; H 6.13 1.58 1.84"}}, {"copies": 12, "per_nm²": 8.8, "mean_of_all_copies_eV": {"rev-vdW-DF2": 2.95, "r²SCAN+rVV10": 3.26, "optB88-vdW": 2.93, "RPBE": 3.72}, "in_rev-vdW-DF2": {"copies_by_their_bonds": {"C to 1 Si and 1 Ti; C to 1 Si and 2 Ti": 3, "C to 2 Si and 1 Ti (×2)": 3, "C to 1 Si and 1 Ti; C to 2 Si and 1 Ti": 2, "C to 1 Si and 2 Ti; C to 2 Si and 2 Ti": 2, "C to 1 Si": 1, "C to 1 Si and 1 Ti; C to 2 Ti": 1}, "bonds_to_the_slab_Å": {"C–Si": "1.81 to 2.26", "C–Ti": "1.98 to 2.58"}, "to_the_nearest_other_copy_Å": "2.58 to 3.00", "mean_bader_charge_e": -2.23, "work_function_eV": 3.8, "largest_move_of_a_slab_atom_Å": 1.0, "the_last_copy_is_bonded": "C to 1 Si and 1 Ti; C to 1 Si and 2 Ti", "the_last_copy's_wavenumbers_cm-1": "302 357 471 545 635 773 1126 1290 2976", "structure_Å": "C 10.71 0.76 0.50; C 10.30 1.80 1.30; H 10.77 2.08 2.26; C 0.48 12.02 0.73; C 1.61 11.07 0.89; H 1.54 10.54 1.87; C 4.25 9.64 0.72; C 3.41 8.54 1.01; H 2.60 8.61 1.75; C 5.64 6.28 0.89; C 6.60 7.37 0.92; H 6.53 8.05 1.78; C 1.01 3.19 -0.27; C 0.16 3.86 0.64; H 0.27 3.62 1.71; C 2.33 5.38 -1.21; C 2.61 5.63 0.20; H 2.04 5.13 0.98; C -1.18 10.47 2.50; C -1.13 10.01 3.63; H -1.10 9.60 4.62; C -0.70 6.94 -0.12; C -0.02 7.98 0.60; H -0.05 7.91 1.70; C 8.94 5.38 0.86; C 8.02 4.24 1.05; H 7.75 3.93 2.08; C 8.58 9.59 0.30; C 7.40 10.05 0.82; H 7.24 10.38 1.85; C 5.16 3.13 0.37; C 3.88 3.07 0.92; H 3.60 3.73 1.75; C 7.68 1.03 0.38; C 6.44 0.98 0.99; H 6.17 1.62 1.85"}}, {"copies": 15, "per_nm²": 11.1, "mean_of_all_copies_eV": {"rev-vdW-DF2": 3.15, "r²SCAN+rVV10": 3.45, "optB88-vdW": 3.08, "RPBE": 3.85}, "in_rev-vdW-DF2": {"copies_by_their_bonds": {"C to 1 Si": 4, "C to 1 Si and 1 Ti; C to 1 Si and 2 Ti": 3, "C to 2 Si and 1 Ti (×2)": 2, "C to 1 Si and 1 Ti; C to 2 Si and 1 Ti": 2, "C to 1 Si and 2 Ti; C to 2 Si and 2 Ti": 2, "C to 2 Si and 1 Ti; C to 2 Si and 2 Ti": 1, "C to 1 Si and 1 Ti; C to 2 Si and 2 Ti": 1}, "bonds_to_the_slab_Å": {"C–Si": "1.82 to 2.16", "C–Ti": "2.00 to 2.67"}, "to_the_nearest_other_copy_Å": "2.53 to 2.92", "mean_bader_charge_e": -2.0, "work_function_eV": 3.63, "largest_move_of_a_slab_atom_Å": 1.35, "the_last_copy_is_bonded": "C to 1 Si", "the_last_copy's_wavenumbers_cm-1": "66 84 289 305 439 651 655 2050 3365", "structure_Å": "C 10.60 0.64 0.43; C 10.18 1.70 1.21; H 10.63 2.00 2.16; C 0.42 12.00 0.68; C 1.53 11.02 0.92; H 1.42 10.56 1.93; C 4.11 9.44 0.78; C 3.30 8.35 1.10; H 2.41 8.53 1.74; C 5.40 5.96 0.71; C 6.29 7.18 0.86; H 6.01 7.74 1.78; C 0.90 3.17 -0.29; C -0.01 3.80 0.60; H 0.07 3.54 1.66; C 2.36 5.36 -1.14; C 2.46 5.52 0.29; H 1.79 4.92 0.92; C -1.22 10.53 2.46; C -1.06 10.21 3.63; H -0.95 9.91 4.65; C -0.76 6.94 -0.17; C -0.09 7.98 0.57; H -0.14 7.92 1.67; C 8.75 5.41 0.61; C 7.98 4.20 1.00; H 8.39 3.78 1.95; C 8.40 9.11 0.06; C 7.28 9.81 0.68; H 7.32 10.05 1.75; C 5.10 2.98 0.53; C 3.78 2.99 0.97; H 3.49 3.50 1.90; C 7.58 0.89 0.34; C 6.34 0.82 0.97; H 6.11 1.43 1.85; C 8.66 7.48 2.65; C 8.85 7.46 3.86; H 9.02 7.45 4.91; C 3.27 6.16 2.98; C 2.93 5.98 4.14; H 2.65 5.81 5.16; C 6.03 4.14 3.17; C 6.05 3.91 4.37; H 6.05 3.73 5.42"}}, {"copies": 20, "per_nm²": 14.7, "mean_of_all_copies_eV": {"rev-vdW-DF2": 3.57, "r²SCAN+rVV10": 3.92, "optB88-vdW": 3.48, "RPBE": 4.28}, "in_rev-vdW-DF2": {"copies_by_their_bonds": {"C to 1 Si": 10, "C to 2 Si and 1 Ti; C to 2 Si and 2 Ti": 3, "C to 1 Si and 2 Ti; C to 2 Si and 1 Ti": 2, "C to 1 Si and 2 Ti; C to 2 Si and 2 Ti": 2, "C to 1 Si and 1 Ti; C to 1 Si and 2 Ti": 2, "C to 1 Si and 1 Ti; C to 2 Si and 2 Ti": 1}, "bonds_to_the_slab_Å": {"C–Si": "1.79 to 2.41", "C–Ti": "2.02 to 2.54"}, "to_the_nearest_other_copy_Å": "2.51 to 3.05", "mean_bader_charge_e": -1.61, "work_function_eV": 3.09, "largest_move_of_a_slab_atom_Å": 1.43, "the_last_copy_is_bonded": "C to 1 Si and 2 Ti; C to 2 Si and 2 Ti", "the_last_copy's_wavenumbers_cm-1": "242 343 426 491 686 749 1036 1203 2882", "structure_Å": "C 4.87 5.97 0.19; C 6.19 5.84 0.93; H 6.19 6.45 1.85; C -0.01 8.17 -0.50; C -0.88 7.05 -0.49; H -1.15 6.66 0.50; C 5.63 11.79 -0.10; C 5.97 10.64 0.65; H 6.35 10.80 1.67; C 5.99 8.49 2.27; C 6.12 8.45 3.48; H 6.27 8.35 4.53; C 8.74 6.88 1.91; C 9.17 7.22 3.00; H 9.58 7.54 3.93; C 2.44 8.10 0.36; C 3.66 8.65 0.99; H 3.47 9.30 1.85; C 9.23 10.80 2.82; C 9.31 10.70 4.03; H 9.37 10.62 5.09; C -0.84 10.72 0.29; C 0.40 10.58 0.96; H 0.50 11.12 1.91; C 7.73 3.24 0.53; C 8.80 4.20 0.83; H 8.77 4.72 1.80; C 10.14 1.05 0.44; C 11.06 2.16 0.80; H 11.31 2.28 1.87; C -0.28 4.85 1.63; C 0.14 5.21 2.71; H 0.58 5.57 3.62; C 2.82 11.17 2.19; C 3.12 10.98 3.36; H 3.41 10.76 4.37; C 8.11 1.21 2.65; C 8.04 1.06 3.85; H 7.98 0.93 4.91; C 3.24 6.16 2.77; C 3.32 5.67 3.88; H 3.38 5.22 4.85; C 6.29 3.95 3.20; C 6.34 4.01 4.41; H 6.41 4.05 5.48; C 4.84 3.12 0.53; C 5.00 1.79 0.91; H 5.58 1.57 1.82; C 1.75 1.63 2.32; C 1.92 1.56 3.53; H 2.09 1.46 4.58; C 0.52 8.31 2.71; C 0.55 8.33 3.93; H 0.57 8.30 5.00; C 1.93 4.79 -0.21; C 2.29 3.75 0.64; H 2.61 4.00 1.66; C 7.91 8.26 -0.41; C 8.16 9.43 0.45; H 7.99 9.18 1.51"}}, {"copies": 21, "per_nm²": 15.5, "mean_of_all_copies_eV": {"rev-vdW-DF2": 3.68, "r²SCAN+rVV10": 4.01, "optB88-vdW": 3.58, "RPBE": 4.39}, "in_rev-vdW-DF2": {"copies_by_their_bonds": {"C to 1 Si": 10, "C to 1 Si and 1 Ti; C to 1 Si and 2 Ti": 2, "C to 2 Si and 1 Ti; C to 2 Si and 2 Ti": 2, "C to 2 Si and 1 Ti (×2)": 2, "C to 1 Si and 2 Ti; C to 2 Si and 1 Ti": 2, "C to 1 Si and 2 Ti; C to 2 Si and 2 Ti": 1, "C to 1 Si and 1 Ti; C to 2 Si and 2 Ti": 1, "C to 1 Si; C to 1 Si and 1 Ti": 1}, "bonds_to_the_slab_Å": {"C–Si": "1.82 to 2.42", "C–Ti": "2.00 to 2.64"}, "to_the_nearest_other_copy_Å": "2.36 to 2.97", "mean_bader_charge_e": -1.63, "work_function_eV": 3.31, "largest_move_of_a_slab_atom_Å": 1.57, "the_last_copy_is_bonded": "C to 1 Si; C to 1 Si and 1 Ti", "the_last_copy's_wavenumbers_cm-1": "267 315 369 414 552 600 712 1614 3205", "structure_Å": "C -0.55 5.05 1.69; C -0.12 5.38 2.78; H 0.25 5.74 3.72; C 5.27 4.13 2.61; C 4.91 3.98 3.76; H 4.58 3.81 4.76; C 1.85 4.64 -0.32; C 2.35 3.76 0.64; H 2.77 4.23 1.54; C 1.92 8.97 2.77; C 2.41 8.98 3.88; H 2.92 8.99 4.83; C 4.90 5.94 0.10; C 6.15 6.31 0.84; H 5.96 6.97 1.70; C 3.77 10.36 -0.21; C 4.20 9.08 0.55; H 3.74 9.13 1.57; C 1.79 2.15 2.95; C 2.04 2.01 4.14; H 2.24 1.86 5.18; C 6.32 8.81 2.62; C 6.39 8.58 3.82; H 6.48 8.35 4.86; C 4.52 2.66 -0.15; C 4.95 1.73 0.78; H 5.29 2.11 1.75; C 11.04 8.69 2.39; C 10.28 8.25 3.24; H 9.53 7.88 3.90; C 8.31 5.98 2.40; C 8.20 5.72 3.59; H 8.14 5.46 4.62; C 0.35 8.61 -0.36; C -0.54 7.41 -0.33; H -0.80 7.05 0.68; C 10.47 1.23 0.46; C 11.33 2.44 0.81; H 11.09 2.79 1.83; C 3.72 11.41 2.66; C 4.32 11.62 3.70; H 4.89 11.77 4.59; C 7.33 3.68 0.18; C 8.66 3.60 0.86; H 8.69 4.19 1.79; C -0.08 12.00 0.59; C 1.04 11.16 1.25; H 1.06 11.46 2.33; C 8.88 1.91 3.12; C 8.78 2.22 4.29; H 8.72 2.47 5.33; C 7.32 8.72 -0.31; C 8.46 8.17 0.49; H 8.60 8.64 1.48; C 9.54 11.17 2.64; C 9.31 11.25 3.84; H 9.11 11.33 4.88; C 5.94 12.34 0.53; C 6.38 11.15 1.10; H 7.05 11.19 1.98; C 1.90 6.56 1.05; C 2.79 6.61 1.98; H 3.09 6.41 3.00"}}], "denser_layers": "The search stopped once further copies bound over 3.5 eV more weakly than a lone one on PET-MAD. The last rows may lie past any real saturation.", "whether_the_methods_agree_on_further_copies": {"margin_eV": 0.05, "on_each_member's_sign": {"agree": 2, "disagree": 0}, "on_each_pair's_order": {"agree": 0, "disagree": 0, "too_close_to_tell": 1}}, "doubts": ["Some of these results are doubtful; see the notes after them."], "notes_on_the_results": {"doubts": ["With 7, 10, 11, 12, 15, 20, 21 in the cell, atoms of the slab move by up to 1.6 Å, which the listed structures don't show. So those energies include a lifting of atoms or a rebuilding of the face, which wasn't searched for itself. They can lie several eV a cell above the lowest, so no further copy's energy is listed between such a row and the next."]}, "run_times": ["a search for a fragment's layers with the learned potential PET-MAD (165 atoms): 6,210 s on 16 vCPUs (AMD EPYC).", "anneals by molecular dynamics, and relaxations with a learned potential, and not DFT, 9 runs (93 to 153 atoms): 92 to 159 s each on one shared H100.", "relaxations with a learned potential, and not DFT, 9 runs (93 to 153 atoms): 1 to 4 s each on one shared H100.", "rev-vdW-DF2 relaxation of a slab in our DFT code, 34 runs (90 to 153 atoms): 52 to 960 s each on 16 vCPUs (AMD EPYC, Intel Xeon).", "rev-vdW-DF2 single point on a slab in our DFT code, with a search for lower electronic states, 11 runs (90 to 153 atoms): 22 to 846 s each on 16 vCPUs (AMD EPYC, Intel Xeon).", "r²SCAN+rVV10 single point on a slab in our DFT code, with a search for lower electronic states, 10 runs (90 to 153 atoms): 124 to 817 s each on 16 vCPUs (AMD EPYC, Intel Xeon).", "optB88-vdW single point on a slab in our DFT code, with a search for lower electronic states, 10 runs (90 to 153 atoms): 54 to 220 s each on 16 vCPUs (AMD EPYC, Intel Xeon).", "RPBE single point on a slab in our DFT code, with a search for lower electronic states, 10 runs (90 to 153 atoms): 38 to 196 s each on 16 vCPUs (AMD EPYC, Intel Xeon).", "rev-vdW-DF2 force constants of an adsorbate by finite differences in our DFT code, 9 runs (93 to 153 atoms): 306 to 1,413 s each on 16 vCPUs (AMD EPYC, Intel Xeon)."]}